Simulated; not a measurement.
{"formula": "Y3BiS6", "space_group": "R-3", "property": "electric field gradients and quadrupole couplings", "method": {"name": "r²SCAN+rVV10", "program": "dft", "known_error": "In our tests on 74 crystals, 83 quadrupole couplings of various elements lay typically 10% from the measured ones, and within 25% four times in five, though small ones can be far off."}, "notes": ["The gradients are for atoms at rest. Vzz is the tensor's principal value of largest size. A coupling is the size of eQVzz/h, for the isotope's tabulated quadrupole moment Q (Stone, IAEA, INDC(NDS)-0833, 2021, and for Bi arXiv:2503.19488). A site's number counts its element's sites in the structure's order. The gradients are calculated with harder PAW data than usual, which can change the gradients at elements other than Bi by about a tenth.", "Spin–orbit coupling is left out, which can move the gradients at and beside Bi. In our tests it moved some heavy elements' by next to nothing, and Bi's in Bi₂Se₃ by over half.", "The remaining notes are on the crystal's structure and ground state.", "Without spin–orbit coupling, the gap in r²SCAN+rVV10 of a compound of Pb, Bi or Po can be far wider than the real one, as it is in PbTe and Bi₂Te₃.", "With spin–orbit coupling a gap in r²SCAN+rVV10 is usually too narrow, so it needn't be nearer the real one than the gap without."], "values": {"sites": {"Y": {"Vzz_1e21_V_per_m2": -5.11, "asymmetry": 0.56}, "Bi1": {"Vzz_1e21_V_per_m2": -1.22, "asymmetry": 0.0, "Vzz_axis": "along c", "isotope": "209Bi", "quadrupole_coupling_size_MHz": 12.5, "highest_NQR_line_MHz": 2.08}, "Bi2": {"Vzz_1e21_V_per_m2": -2.91, "asymmetry": 0.0, "Vzz_axis": "along c", "isotope": "209Bi", "quadrupole_coupling_size_MHz": 29.7, "highest_NQR_line_MHz": 4.95}, "S1": {"Vzz_1e21_V_per_m2": 4.54, "asymmetry": 0.21, "isotope": "33S", "quadrupole_coupling_size_MHz": 7.63, "highest_NQR_line_MHz": 3.84}, "S2": {"Vzz_1e21_V_per_m2": 3.73, "asymmetry": 0.55, "isotope": "33S", "quadrupole_coupling_size_MHz": 6.26, "highest_NQR_line_MHz": 3.28}}}, "structure": {"cell": {"a": 11.461, "c": 13.767}, "sites": [["Y", "18f", 0.0485, 0.2691, 0.2053], ["Bi", "3a", 0, 0, 0], ["Bi", "3b", 0, 0, 0.5], ["S", "18f", 0.0175, 0.2175, 0.3984], ["S", "18f", 0.0308, 0.1927, 0.8688]], "relaxed_in": "r²SCAN+rVV10", "starting_structure": "a calculated one from the Alexandria database"}, "ground_state": {"method": "r²SCAN+rVV10", "program": "dft", "energy_above_hull_meV_per_atom": 66, "magnetic_order": "none"}, "notes_on_the_results": {"notes": ["By Löwdin's projections, Bi1's p orbital along the axis of Vzz holds 0.69 electrons, and the two across it 0.71 each on average; Bi2's p orbital along the axis of Vzz holds 0.71 electrons, and the two across it 0.69 each on average. These counts move charge from anions to cations, so they compare only between sites with like neighbours, and to about 0.03 electron. In our tests an imbalance of under 0.2 electron followed the gradient poorly.", "The remaining notes are on the crystal's structure and ground state.", "Another structure of this formula, one from Alexandria in space group P2_1/m, lies 45 meV per atom below the crystal."]}, "run_times": {"this_property": ["r²SCAN+rVV10 single point with electric field gradients (20 atoms, 81 k-points, 800 eV cutoff): 20 s on 16 vCPUs (AMD EPYC).", "r²SCAN+rVV10 single point (20 atoms, 81 k-points): 12 s on 16 vCPUs (AMD EPYC).", "Together these used 8.5 vCPU-minutes."]}}